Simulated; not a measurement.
{"formula": "Ba3NiON2", "space_group": "P4/mmm", "property": "relaxed structure and formation energy", "method": {"name": "r²SCAN", "program": "dft", "known_error": "On compounds other than oxides and halides in our tests, it missed measured formation enthalpies by 0.06 eV per atom and volumes by 1.6% on average. Its competing phases and elements may have used any of our builds. Put on one zero, their energies agreed within 0.13 meV per atom in nine of ten, but about one magnetic run in fifty ended in another state."}, "notes": ["A learned potential took the relaxation's first steps, and DFT finished it. No distortion of lower symmetry was looked for, except any that an order of spins or orbitals brings, so the crystal may be unstable against one.", "The hull is built from a list of measured and predicted phases of these elements, in the same method. Most of those were relaxed by a learned potential and then loosely by DFT, which in a few left the potential's cell as it was.", "In our tests the cohesive energies of 22 transition metals missed by 0.4 eV per atom on average, and a compound carries its elements' errors in proportion.", "A label such as Ba1 counts that element's sites, in the structure's order.", "Our list of phases has no other structure of this formula, so none was compared.", "Its gap is called direct or indirect in the zone of the magnetic cell, which is twice as large as the crystal's primitive cell and folds its bands.", "r²SCAN can choose the wrong magnetic order, or give one to a crystal that really has none."], "caution": "Some of these results are doubtful; see the notes after them.", "structure": {"cell": {"a": 4.041, "c": 9.165}, "sites": [["Ba", "1a", 0, 0, 0], ["Ba", "2h", 0.5, 0.5, 0.2937], ["Ni", "1b", 0, 0, 0.5], ["O", "1c", 0.5, 0.5, 0], ["N", "2g", 0, 0, 0.3103]], "relaxed_in": "r²SCAN", "before_relaxation": {"source": "a calculated one, made by putting other elements into a structure from the Materials Project or the Crystallography Open Database and relaxing it with the learned potential PET-OMat", "space_group": "P4/mmm", "cell": {"a": 4.085, "c": 9.251}, "sites": [["Ba", "1a", 0, 0, 0], ["Ba", "2h", 0.5, 0.5, 0.2934], ["Ni", "1b", 0, 0, 0.5], ["O", "1c", 0.5, 0.5, 0], ["N", "2g", 0, 0, 0.3102]]}}, "values": {"formation_energy_eV_per_atom": -1.232, "energy_above_hull_meV_per_atom": 4, "cohesive_energy_eV_per_atom": 4.54, "band_gap_eV": 1.06, "gap_is_direct": true, "least_direct_gap_eV": 1.06, "density_g_per_cm3": 5.71, "volume_Å3_per_atom": 21.38, "magnetic_order": "antiferromagnetic", "kind_of_order_is_decided_in_this_method": false, "net_moment_μB_per_formula_unit": 0.0, "dimensions_of_bonding": 3, "is_polar": false, "nearest_neighbours_Å": {"Ni–N": 1.74, "Ba–O": 2.69, "Ba–N": 2.84}, "neighbours": {"Ba1": "2 N at 2.84 Å and 4 O at 2.86 Å [BaN₂O₄ octahedron]", "Ba2": "1 O at 2.69 Å and 4 N at 2.86 Å [BaON₄ square pyramid]", "Ni": "2 N at 1.74 Å (180° apart)", "O": "6 Ba (2 at 2.69 and 4 at 2.86 Å)", "N": "1 Ni at 1.74 Å and 5 Ba (1 at 2.84 and 4 at 2.86 Å)"}, "shortest_distances_of_other_pairs_Å": {"Ba–Ni": 3.43, "Ba–Ba": 3.78}, "lowest_mixture_of_other_formulas": [{"formula": "Ba2NiN2", "space_group": "I4/mmm", "share_of_atoms": 0.714, "formation_energy_eV_per_atom": -0.627, "structure_is_from": "the Materials Project"}, {"formula": "BaO", "space_group": "Fm-3m", "share_of_atoms": 0.286, "formation_energy_eV_per_atom": -2.759, "structure_is_from": "the Materials Project"}], "energy_above_that_mixture_meV_per_atom": 4}, "notes_on_the_results": {"notes": ["Through its 4 O and 2 N, Ba1 shares edges with 12 Ba, and corners with 4 Ba (Ba–O–Ba 180°). Through its 1 O and 4 N, Ba2 shares edges with 8 Ba, and corners with 5 Ba (Ba–O/N–Ba 174 to 180°). That count leaves out Ni.", "The formation energy is relative to bcc Ba, ferromagnetic fcc Ni, O₂ molecules and N₂ molecules.", "The magnetic order is undecided, since the states that were compared may fill their orbitals differently.", "Without a U, the gap in r²SCAN of a compound with moments on an open d shell can be several times too narrow."]}, "run_times": {"relaxation_and_ground_state": ["r²SCAN single point, 11 runs: from 5 s (7 atoms, 72 k-points, light settings) to 11 s (14 atoms, 54 k-points, spin-polarised, light settings) on 4 vCPUs (AMD EPYC), summing to 87 s.", "r²SCAN single point (14 atoms, 120 k-points, spin-polarised): 9 s on 16 vCPUs (AMD EPYC).", "r²SCAN relaxation (7 atoms, 128 k-points, spin-polarised, 4 steps): 15 s on 4 vCPUs (AMD EPYC).", "r²SCAN relaxation (14 atoms, 32 k-points, spin-polarised, 4 steps): 9 s on 16 vCPUs (AMD EPYC).", "r²SCAN single point with band energies, 2 runs (14 atoms, 120 k-points, spin-polarised): 12 s (bands at 18 k-points) and 17 s (bands at 55 k-points) on 16 vCPUs (AMD EPYC).", "Together these used 19 vCPU-minutes."]}}